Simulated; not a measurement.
{"formula": "Ca2MoNi3P4", "space_group": "P-4m2", "property": "electric field gradients and quadrupole couplings", "method": {"name": "r²SCAN", "program": "our DFT code", "known_error": "In our tests on 74 crystals, 83 quadrupole couplings of various elements lay typically 10% from the measured ones, and within 25% four times in five, though small ones can be far off."}, "notes": ["The gradients are for atoms at rest. Vzz is the tensor's principal value of largest size. A coupling is the size of eQVzz/h, for the isotope's tabulated quadrupole moment Q (Stone, IAEA, INDC(NDS)-0833, 2021). A site's number counts its element's sites in the structure's order."], "caution": "Some of these results are doubtful; see the notes after them.", "structure": {"cell": {"a": 3.99, "c": 9.451}, "sites": [["Ca", "2g", 0, 0.5, 0.2691], ["Mo", "1a", 0, 0, 0], ["Ni", "1b", 0.5, 0.5, 0], ["Ni", "2g", 0, 0.5, 0.6131], ["P", "1c", 0.5, 0.5, 0.5], ["P", "1d", 0, 0, 0.5], ["P", "2g", 0, 0.5, 0.8605]], "relaxed_in": "r²SCAN", "starting_structure": "a calculated one from the Alexandria database"}, "values": {"sites": {"Ca": {"Vzz_1e21_V_per_m2": 0.18, "asymmetry": 0.63, "Vzz_axis": "at right angles to c", "isotope": "43Ca", "quadrupole_coupling_size_MHz": 0.181, "highest_NQR_line_MHz": 0.037}, "Mo": {"Vzz_1e21_V_per_m2": -2.09, "asymmetry": 0.0, "isotope": "95Mo", "quadrupole_coupling_size_MHz": 1.11, "highest_NQR_line_MHz": 0.334}, "Ni1": {"Vzz_1e21_V_per_m2": 0.87, "asymmetry": 0.0, "isotope": "61Ni", "quadrupole_coupling_size_MHz": 3.42, "highest_NQR_line_MHz": 1.71}, "Ni2": {"Vzz_1e21_V_per_m2": -1.75, "asymmetry": 0.96, "isotope": "61Ni", "quadrupole_coupling_size_MHz": 6.87, "highest_NQR_line_MHz": 3.93}, "P1": {"Vzz_1e21_V_per_m2": -5.93, "asymmetry": 0.0}, "P2": {"Vzz_1e21_V_per_m2": -6.95, "asymmetry": 0.0}, "P3": {"Vzz_1e21_V_per_m2": 3.95, "asymmetry": 0.5}}}, "ground_state": {"method": "r²SCAN", "program": "our DFT code", "energy_above_hull_meV_per_atom": 69, "magnetic_order": "none"}, "notes_on_the_results": {"notes": ["The gradient at Ni1 and Ni2 is less sure than the known error says. In our repeats of gradients over 0.3 × 10²¹ V/m² that passed our other checks, our DFT code's and VASP's sizes differed by over a quarter at 17 of 48 sites of Ni and 12 of 44 of Ir, against 4% of all others.", "At Mo, Ni1, Ni2, P1, P2 and P3, a coarser mesh of k-points may change the gradient by up to a quarter, or by 0.04 × 10²¹ V/m² where it is small.", "Where the asymmetry is near 1, Vzz's sign and axis say little."]}, "run_times": {"this_property": ["Our DFT code, r²SCAN single point with electric field gradients (10 atoms, 2,700 k-points): 29 s on 16 vCPUs (AMD EPYC).", "Our DFT code, r²SCAN single point with electric field gradients (10 atoms, 1,210 k-points): 54 s on 4 vCPUs (AMD EPYC).", "Together these used 11 vCPU-minutes."]}}